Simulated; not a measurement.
{"series": "Loss of CO from Fe(CO)ₙ as a neutral molecule, in the gas", "what_changes": "the number of ligands, n", "about": "These values are gathered from the members' own records, and the series may have further members that aren't given here. A pair of members is compared in the methods that have both. The methods disagree on it if two put it in opposite orders, each by more than any stated margin, and it's otherwise too close to tell if one is within that margin. Signs are counted likewise. A percentage is null where the mean size is within the margin. Agreement between methods doesn't show that they're right.", "quantities": [{"quantity": "the reaction's enthalpy at 298 K, in kJ/mol", "methods_and_checks": ["Single points, in Gaussian bases, on PBE0-D3(BJ) structures, with shared vibrational and spin–orbit terms. CCSD(T) is in a triple-zeta basis, with MP2's correction to quadruple zeta. A member may never have been made. The check that follows covers only the members that are marked as within it. On 25 measured binding enthalpies of neutral ligands (mostly CO on transition metals, and amines and ethers on group 13), ωB97M-V is off by a mean of 13 kJ/mol (12%), and misses the marks that were set beforehand."], "members": [{"member": "Fe(CO)5", "note": "It's within the check. ωB97M-V's reaction energy is 54 kJ/mol below CCSD(T)'s 199 (both electronic), so the main value is unsure. The methods disagree on the spin of Fe(CO)4: the singlet is lower in ωB97M(2). Every value is for the triplet. The DFT code warned of Fe(CO)5 in CCSD(T) (failed full ci check), so that method's value is less sure. CCSD(T) is unsure for Fe(CO)4, whose T1 diagnostic is 0.046. Its own record has more doubts.", "ωB97M-V": 134.1, "PBE0-D3(BJ)": 157.1, "r²SCAN-D4": 182.1, "ωB97M(2)": 254.5, "CCSD(T)": 188.2}, {"member": "Fe(CO)4", "note": "It's within the check. ωB97M-V's reaction energy is 34 kJ/mol below CCSD(T)'s 165 (both electronic), so the main value is unsure. The methods disagree on the spin of Fe(CO)4: the singlet is lower in ωB97M(2). Every value is for the triplet. CCSD(T) is unsure for Fe(CO)4, whose T1 diagnostic is 0.046. CCSD(T) is unsure for Fe(CO)3, whose T1 diagnostic is 0.051.", "ωB97M-V": 123.8, "PBE0-D3(BJ)": 141.5, "r²SCAN-D4": 164.9, "ωB97M(2)": 193.3, "CCSD(T)": 157.9}, {"member": "Fe(CO)3", "note": "It's within the check. In ωB97M-V, Fe(CO)2 is a mixture of spins (⟨S²⟩ is 2.17, against 2.00 for a pure triplet), and its energy isn't corrected for that. CCSD(T) is unsure for Fe(CO)3, whose T1 diagnostic is 0.051. CCSD(T) is unsure for Fe(CO)2, whose T1 diagnostic is 0.048. The DFT code warned of Fe(CO)2 in CCSD(T) (reference not lowest), so that method's value is less sure.", "ωB97M-V": 117.1, "PBE0-D3(BJ)": 145.3, "r²SCAN-D4": 183.7, "ωB97M(2)": 187.5, "CCSD(T)": 121.8}], "agreement": {"margin": 4.0, "all methods": {"on_each_member's_sign": {"agree": 3, "disagree": 0}, "on_each_pair's_order": {"agree": 1, "disagree": 1, "too_close_to_tell": 1}}, "PBE0-D3(BJ) against ωB97M-V": {"on_each_member's_sign": {"agree": 3, "disagree": 0}, "on_each_pair's_order": {"agree": 2, "disagree": 0, "too_close_to_tell": 1}, "mean_difference": 23.0, "mean_absolute_difference_as_percent_of_the_mean_size": 18.4, "mean_absolute_difference_in_changes_between_members_as_percent_of_their_mean_size": 61.8}, "r²SCAN-D4 against ωB97M-V": {"on_each_member's_sign": {"agree": 3, "disagree": 0}, "on_each_pair's_order": {"agree": 1, "disagree": 1, "too_close_to_tell": 1}, "mean_difference": 51.9, "mean_absolute_difference_as_percent_of_the_mean_size": 41.5, "mean_absolute_difference_in_changes_between_members_as_percent_of_their_mean_size": 150.0}, "ωB97M(2) against ωB97M-V": {"on_each_member's_sign": {"agree": 3, "disagree": 0}, "on_each_pair's_order": {"agree": 3, "disagree": 0}, "mean_difference": 86.8, "mean_absolute_difference_as_percent_of_the_mean_size": 69.4, "mean_absolute_difference_in_changes_between_members_as_percent_of_their_mean_size": 299.4}, "CCSD(T) against ωB97M-V": {"on_each_member's_sign": {"agree": 3, "disagree": 0}, "on_each_pair's_order": {"agree": 3, "disagree": 0}, "mean_difference": 31.0, "mean_absolute_difference_as_percent_of_the_mean_size": 24.8, "mean_absolute_difference_in_changes_between_members_as_percent_of_their_mean_size": 290.6}}}, {"quantity": "the length of the bond that breaks, in Å", "methods_and_checks": ["Relaxed in PBE0-D3(BJ), in the DFT code. On 33 measured gas-phase bond lengths, PBE0-D3(BJ) is off by a mean of 0.009 Å (0.5%), and passes the marks that were set beforehand."], "members": [{"member": "Fe(CO)5", "PBE0-D3(BJ)": 1.794}, {"member": "Fe(CO)4", "PBE0-D3(BJ)": 1.844}, {"member": "Fe(CO)3", "PBE0-D3(BJ)": 1.838}]}]}